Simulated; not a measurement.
{"formula": "CaSc2Cu3", "space_group": "P4/mmm", "property": "optical response and colour of a metal", "method": {"name": "r²SCAN", "program": "dft", "known_error": "In our tests on 21 metals, its reflectance near 633 nm missed the measured one by 4 percentage points in the median, but by 19 to 28 in copper, TiN and AuAl₂, and in an earlier test by 38 in VN."}, "notes": ["The spectrum is that of independent particles, without local fields or spin–orbit coupling. The free electrons' damping isn't calculated, but taken as 0.1 eV. The transitions between bands are smeared by 0.1 eV, and their lifetimes, which would smooth peaks and dips, are left out.", "A reflectance is a flat surface's at normal incidence, and the colour is that of its mirror reflection in daylight. They and ε are means over polarisations. The film is free-standing and has that mean ε, and the sunlight is AM1.5G. The sphere is far smaller than the wavelength, and a value for a range is a mean over photon energy. The dip is the lowest clear local minimum from 390 to 750 nm, and its place is only rough.", "r²SCAN puts the filled d bands of Cu too high, so any transitions from them begin too low, in a true metal by some tenths of an eV.", "The lowest plasmon is taken as the first energy at which ε₁ rises through zero with an ε₂ under 2, or under 5 if that zero is sharp. The strongest peak of energy loss can lie far higher. Over 8 eV ε₁ often grazes zero, so the plasmon can be many eV wide, and another zero could have counted. Its energy hasn't been tested against measurement."], "structure": {"cell": {"a": 3.333, "c": 9.972}, "sites": [["Ca", "1a", 0, 0, 0], ["Sc", "2g", 0, 0, 0.3415], ["Cu", "1d", 0.5, 0.5, 0.5], ["Cu", "2h", 0.5, 0.5, 0.2058]], "relaxed_in": "r²SCAN", "starting_structure": "a calculated one from the Alexandria database"}, "values": {"unscreened_plasma_energy_of_free_electrons_eV": 4.76, "least_unscreened_plasma_energy_over_polarisations_eV": 3.08, "polarisation_of_plasmon_and_onset": "across c", "lowest_plasmon_eV": 12.13, "interband_onset_eV": null, "reflectance_percent": {"450 nm": 33, "550 nm": 43, "633 nm": 54, "650 nm": 55}, "permittivity_at_633_nm": {"ε1": -4.6, "ε2": 8.9}, "dip_in_reflectance": {"wavelength_nm": 450, "reflectance_percent": 33}, "interband_ε2": {"0.5 eV": 73, "0.75 eV": 42, "1 eV": 15, "1.25 eV": 8.3, "1.5 eV": 7.9, "2 eV": 8.2, "3 eV": 7.5, "5 eV": 6.5}, "plasmonic_quality_−ε1/ε2_at_633_nm": 0.52, "colour_CIELAB": {"L*": 73, "a*": 7, "b*": 14, "C*": 16}, "sunlight_absorbed_by_an_opaque_piece_percent": 39, "daylight_through_a_10_nm_film_percent": 51, "width_of_hyperbolic_range_eV": 0.0, "absorption_of_a_small_sphere_in_water_um2_per_um3": {"400 to 700 nm": 30, "700 to 1350 nm": 8.2}, "mean_interband_ε2_from_800_to_2500_nm": 25}, "ground_state": {"method": "r²SCAN", "program": "dft", "energy_above_hull_meV_per_atom": 37, "magnetic_order": "none"}, "notes_on_the_results": {"notes": ["The free electrons' plasma energy is 4.76 eV (5.4 across c and 3.1 along c). The plasmon is given for light polarised across c, where the crystal conducts best. That polarisation's ε₁ first rises through zero at 2.39 eV, but with an ε₂ of 5.9 that is too damped to count as a plasmon. The lowest zero that is sharp, or has little loss, is the plasmon at 12.13 eV.", "Up to 8 eV, the mean ε₂ of the transitions between bands has a local peak of 8.2 at 4.4 eV. For light polarised across c, the ε₂ of the transitions between bands is already over 1 at 0.3 eV, the lowest energy that is looked at, so no onset is given. A clear window, in which it stays under 1 just above the plasmon, is looked for only where the plasmon lies under 5 eV.", "Between 0.5 and 5 eV, a small sphere of it in water absorbs with its most prominent peak at 2.24 eV, where its cross-section for each volume is 37 μm² per μm³ and ε is −1.9 + 5.6i for the polarisation that absorbs most. By 5 eV that cross-section has risen further, to 64. The sphere's plasmon needs ε₁ near −3.5 and a small ε₂.", "From 4.35 eV to 4.78 eV, ε₁ is negative for one polarisation and positive for another, and that is the widest of several such stretches. But to count as hyperbolic it has to be larger in size than ε₂ in both, and no such range is 0.05 eV wide. Within that stretch it comes nearest at 4.44 eV, where ε is 1.1 + 8.0i across c and −1.2 + 8.6i along c."]}, "run_times": {"this_property": ["r²SCAN single point with independent-particle optics (6 atoms, 486 k-points, 96 bands, k·p interpolation between the k-points): 40 s on 4 vCPUs (AMD EPYC)."]}}